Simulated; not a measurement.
{"property": "formation energy and charge levels of a defect in a 2D semiconductor or insulator", "host": "monolayer phosphorene (black phosphorus)", "formula": "P", "defect": "Br on a site of P", "symbol": "Br_P", "series": ["Atoms on a site of P, in monolayer phosphorene, with what is put in changing", "Monolayers with Br on the site of an atom, with the host changing"], "method": "Plane-wave PAW DFT in our DFT code, on a free-standing monolayer that repeats only in its plane, with no symmetry and no vibrations. r²SCAN+rVV10 made 92 rough relaxations in a cell of 48 sites at one k-point, from different sites, remade bonds, random moves and net spins, and from the lowest neutral shapes among 120 relaxations in the learned potential PET-MAD and in another. r²SCAN+rVV10 relaxed the lowest few at each charge in the main cell of 144 sites at Γ, and HSE06, which has no dispersion here, relaxed the lowest few of those, and each charge's shape at the next. r²SCAN+rVV10 also tried HSE06's lowest. rev-vdW-DF2 relaxed only r²SCAN+rVV10's lowest, or failing that HSE06's. Each of these three functionals has its own lattice, which is held. Forces were brought under 0.025 eV/Å. The charges from −2 to +2 were tried. The screened hybrid is a single point on HSE06's structure. It is r²SCAN with a share of exact exchange that follows the sheet's calculated screening, from 7% at short range to 100% at long range. Spin–orbit coupling is only in the values that name it, which are single points with any moment along the normal. Each listed charge's lowest state in the main cell was tested by our DFT code's search for lower electronic states. A charged cell is corrected to a lone defect by our own form of the dielectric-slab correction (after Komsa and others, Phys. Rev. X 4, 031044), with r²SCAN+rVV10's static polarisabilities and the far atoms' potentials. VASP 6.6.1 repeated r²SCAN+rVV10's structures as single points.", "lab_check_and_known_error": "This kind missed its lab check for levels, sites and ionisation energies, and passed it for the type of doping. The levels were measured by tunnelling in Mo and W dichalcogenides on substrates, while these sheets are free, and are themselves uncertain by 0.1 to 0.35 eV. With spin–orbit shifts added, HSE06's one-electron levels missed 21 measured depths by 0.30 eV on average (14% of the gap, against a mark of 10%), mostly by being shallower, and ordered 87% of clearly different pairs rightly. Its charge transition levels missed 12 by 0.29 eV (15%), the screened hybrid's by 0.27 (14%), and both ordered only 55% rightly. HSE06 had the measured type of doping in 24 of 26 cases, and the site, shape or spin in 10 of 14, some of them measured on thicker crystals, and two hosts' ionisation energies missed by 3% on average. Before doubtful measurements were set aside those were 25 of 29, 10 of 15 and, for three hosts, 6%. No formation energy was checked against a measurement. In r²SCAN+rVV10, and mostly in Mo and W dichalcogenides, a cell about twice as large moved formation energies and levels by 0.02 eV on average (under 1% of the mean energy or gap), though a shallow carrier's can move by 0.2. In that functional VASP repeated 49 formation energies to 0.02 eV on average (0.7% of their mean size), and 99 levels to under 0.01 eV (0.3% of the gap). In 59 cases from across this kind, a search with three times the starts found an HSE06 state that was over 0.1 eV lower (4% of a typical gap) at 10 of 195 charges, by up to 0.85 eV, though at none in a Mo or W dichalcogenide.", "definitions": "A defect counts as named while its guests stay near their sites and no other atom leaves its own by most of a bond. Other defects of the same atoms, such as swaps, weren't searched in full. Charge transition levels are thermodynamic, between the lowest shapes and spins found at each charge, and include the weakly screened energy of charging a sheet in vacuum. Of the band gaps, only the screened hybrid's and G₀W₀'s have that energy too, so a level just beyond another method's edge (a negative depth) can be inside a free sheet's gap. The screened hybrid's depths can be a few tenths of an eV too large, as its gap is mostly wider than G₀W₀'s and lacks spin–orbit coupling. A substrate or a dielectric would narrow the gap, and make donors and acceptors shallower. A carrier spreads over the cell if its mean weight on the outer half of the atoms is over 60% of that on all. A charge that is only such a carrier isn't counted, and a method that doesn't hold a charge has no value for its levels. A defect that is positive at mid-gap acts as a donor, and one that is negative as an acceptor, while a neutral one may still be a deep trap. There two charges are given where a level lies within 0.1 eV, and a neutral defect's spread carrier counts as given up. The screening length is 2π times the in-plane polarisability. One-electron levels are Kohn–Sham eigenvalues above that method's valence band, aligned by the far atoms with no charge correction. They're among the ten bands on either side of the last filled one, less those that spread over the cell. Without spin or spin–orbit coupling each holds two electrons. HSE06's solid reservoirs have r²SCAN+rVV10's cells, which are scaled to its own minimum unless they hold layers, chains or molecules. In a limit that is rich in one of the host's elements, the monolayer sets the other's, and no further compound is considered. A method in which the monolayer is unstable against its elements has no such limits. Heights count from the bent sheet, and nearest atoms are in Å from the defect's middle, with z along the normal. Moments are Hirshfeld's. A small v is a vacancy.", "notes": ["In r²SCAN+rVV10 the level to the charge +2 lies well inside the valence band, and isn't listed.", "At the charge +1, r²SCAN+rVV10 didn't hold a further hole at the defect.", "In HSE06 the level to the charge -2 lies well inside the conduction band, and isn't listed."], "host_values": {"lattice_constants_Å": {"HSE06": [3.284, 4.583], "r²SCAN+rVV10": [3.288, 4.587], "rev-vdW-DF2": [3.309, 4.541]}, "bonds_in_HSE06_Å": {"P–P": [2.2, 2.23]}, "band_gap_eV": {"HSE06": 1.6, "screened hybrid": 2.15, "r²SCAN+rVV10": 1.03, "rev-vdW-DF2": 0.78, "r²SCAN+rVV10 with spin–orbit coupling": 1.03, "G₀W₀ from r²SCAN, on HSE06's structure": 2.18}, "valence_band_from_the_vacuum_eV": {"HSE06": -5.46, "screened hybrid": -5.76, "r²SCAN+rVV10": -5.2, "rev-vdW-DF2": -5.16, "r²SCAN+rVV10 with spin–orbit coupling": -5.2}, "static_screening_length_in_r²SCAN+rVV10_Å": 32.4}, "formation_energy_when_neutral_eV": {"from solid Br (Cmce) and black P": {"HSE06": 0.93, "r²SCAN+rVV10": 0.97, "rev-vdW-DF2": 0.78, "r²SCAN+rVV10 in VASP": 0.97}, "with P from the monolayer itself": {"HSE06": 0.94, "r²SCAN+rVV10": 1.06, "rev-vdW-DF2": 0.88}}, "charge_with_the_Fermi_level_at_mid_gap": {"HSE06": "0", "screened hybrid": "0", "r²SCAN+rVV10": "0", "rev-vdW-DF2": "0"}, "charges_stable_within_the_gap": {"HSE06": [0], "screened hybrid": [0, -1]}, "charge_transition_levels": [{"transition": "(0/-1)", "from_the_vacuum_eV": {"HSE06": -3.7, "screened hybrid": -3.89, "r²SCAN+rVV10": -3.97, "rev-vdW-DF2": -4.0, "r²SCAN+rVV10 with spin–orbit coupling": -3.97, "r²SCAN+rVV10 in VASP": -3.96}, "above_the_valence_band_eV": {"HSE06": 1.76, "screened hybrid": 1.87, "r²SCAN+rVV10": 1.23, "rev-vdW-DF2": 1.16, "r²SCAN+rVV10 with spin–orbit coupling": 1.23}, "below_the_conduction_band_eV": {"HSE06": -0.16, "screened hybrid": 0.28, "r²SCAN+rVV10": -0.2, "rev-vdW-DF2": -0.37, "r²SCAN+rVV10 with spin–orbit coupling": -0.2}}], "agreement_of_the_methods": "HSE06, r²SCAN+rVV10 and rev-vdW-DF2 agree on the sign of the formation energy from the elements, and span 0.19 eV, or 20% of the largest. HSE06, screened hybrid, r²SCAN+rVV10 and rev-vdW-DF2 agree on its charge at mid-gap. From the vacuum, the 4 functionals' (0/-1) levels span 0.30 eV, or 19% of HSE06's gap.", "states": [{"charge": 0, "method": "HSE06", "net_spin_μB": 0, "structure": "One P lies 0.69 Å inwards and 0.74 Å sideways from a site of P, with 3 P at 2.21, 2.25 and 2.32 Å. One Br lies 1.83 Å outwards and 0.94 Å sideways from a site of P, with 1 P at 2.24 Å. From it, that site's other neighbours are 1 P at 4.51 Å. Those two sites are 2.21 Å apart, in one plane of atoms. The sheet bends by 0.5 Å across the cell.", "Bader_charges_e": ["P +0.00", "Br -0.35"], "one_electron_levels_in_the_gap_eV": {"HSE06": [], "r²SCAN+rVV10 with spin–orbit coupling": []}, "nearest_atoms": ["P -0.68 0.07 0.34", "Br 1.15 -0.02 3.07", "P -2.61 -0.97 0.63", "P 2.67 1.07 1.84", "P -0.94 1.56 -1.32", "P 0.30 -1.44 -1.13", "P 2.08 -2.71 -0.73", "P 2.20 1.37 -0.38", "P -4.16 0.60 0.81", "P -2.80 -1.82 -1.41", "P 4.03 -0.65 1.48", "P 2.11 -3.79 1.23"], "next_states_found": [{"higher_by_eV": {"HSE06": 0.53}, "net_spin_μB": 0, "structure": "One P lies 0.45 Å inwards and 1.10 Å sideways from a site of P, with 1 Br at 2.29 Å and 4 P at 2.31 (×2) and 2.49 (×2) Å. One Br lies 1.84 Å outwards and 1.09 Å sideways from a site of P, with 1 P at 2.29 Å. From it, that site's other neighbours are 2 P at 3.19 and 4.23 Å. Those two sites are 2.20 Å apart, in one plane of atoms."}]}, {"charge": -1, "method": "HSE06", "net_spin_μB": 1, "structure": "One P lies 0.36 Å inwards and 0.99 Å sideways from a site of P, with 3 P at 2.28, 2.35 and 2.50 Å and 1 Br at 2.44 Å. One Br lies 1.77 Å outwards and 0.26 Å sideways from a site of P, with 1 P at 2.44 Å. A site of P is empty, and around it P–P is 3.73 Å, against 3.50 Å in the perfect sheet. Those two sites are 2.20 Å apart, in one plane of atoms. The sheet bends by 0.2 Å across the cell.", "largest_moments_μB": ["P 0.17", "P 0.17", "P 0.15", "Br 0.15"], "Bader_charges_e": ["P +0.31", "Br -0.43"], "one_electron_levels_in_the_gap_eV": {"HSE06": ["0.11: up, filled, 99% on P", "0.58: up, filled, 88% on P, 12% on Br", "0.28: down, filled, 96% on P", "1.33: down, empty, 89% on P, 11% on Br"], "r²SCAN+rVV10 with spin–orbit coupling": ["0.16: filled", "0.43: filled", "0.85: empty"]}, "charge_correction_eV": 0.64, "nearest_atoms": ["P -0.04 0.26 0.56", "Br 0.50 -0.74 2.72", "P -2.59 -0.66 0.94", "P 0.42 -1.25 -1.08", "P 2.10 1.21 0.73", "P -0.83 1.78 -1.27", "P 3.72 -0.31 0.93", "P -4.21 0.84 0.99", "P 2.09 -2.66 -0.92", "P -2.55 3.11 -1.06", "P -2.60 4.02 0.99"]}], "lowest_neutral_shapes_of_the_search": [{"method": "r²SCAN+rVV10, roughly, in the small cell", "above_the_lowest_eV": 0.0, "net_spin_μB": 0, "structure": "One P lies 0.72 Å inwards and 0.72 Å sideways from a site of P, with 3 P at 2.19, 2.26 and 2.34 Å. One Br lies 1.73 Å outwards and 0.85 Å sideways from a site of P, with 1 P at 2.25 Å. From it, that site's other neighbours are 1 P at 4.38 Å. Those two sites are 2.21 Å apart, in one plane of atoms. The sheet bends by 0.4 Å across the cell."}, {"method": "r²SCAN+rVV10, roughly, in the small cell", "above_the_lowest_eV": 0.49, "net_spin_μB": 0, "structure": "One P lies 0.44 Å inwards and 0.97 Å sideways from a site of P, with 3 P at 2.29 and 2.41 (×2) Å and 1 Br at 2.32 Å. One Br lies 1.78 Å outwards and 0.43 Å sideways from a site of P, with 1 P at 2.32 Å. A site of P is empty, and around it P–P is 3.63 Å, against 3.51 Å in the perfect sheet. Those two sites are 2.20 Å apart, in one plane of atoms."}, {"method": "r²SCAN+rVV10, roughly, in the small cell", "above_the_lowest_eV": 1.13, "net_spin_μB": 0, "structure": "One Br lies 1.46 Å outwards and 0.77 Å sideways from a site of P, with 1 P at 2.24 Å. From it, that site's other neighbours are 2 P at 3.24 and 3.68 Å. Of the host's atoms, these have drawn together: P–P from 3.51 to 2.24 Å. The sheet bends by 0.2 Å across the cell."}, {"method": "r²SCAN+rVV10, roughly, in the small cell", "above_the_lowest_eV": 1.15, "net_spin_μB": 0, "structure": "One Br lies 0.77 Å outwards and 0.89 Å sideways from a site of P, with 1 P at 2.32 Å. From it, that site's other neighbours are 2 P at 3.33 Å. The sheet bends by 0.3 Å across the cell."}], "run_times": ["r²SCAN+rVV10 single point in our DFT code (48 atoms): 12 s on 4 vCPUs (AMD EPYC).", "r²SCAN+rVV10 rough relaxations of the search, up to eight in turn, in our DFT code, 17 runs (48 atoms): 97 to 1,088 s each on 4 vCPUs (AMD EPYC, Intel Xeon).", "relaxations with a learned potential, and not DFT (48 atoms): 17 s on one shared H100.", "relaxations with the learned potential PET-MAD, and not DFT (48 atoms): 171 s on 16 vCPUs (AMD EPYC).", "r²SCAN+rVV10 single point in our DFT code, 5 runs (144 atoms): 32 to 99 s each on 16 vCPUs (AMD EPYC).", "r²SCAN+rVV10 relaxation in our DFT code, 10 runs (144 atoms): 93 to 527 s each on 16 vCPUs (AMD EPYC, Intel Xeon).", "HSE06 single point in our DFT code (144 atoms): 13 s on one H200.", "HSE06 relaxation in our DFT code, 5 runs (144 atoms): 26 to 33 s each on one H200.", "HSE06 relaxation in our DFT code, 4 runs (144 atoms): 245 to 2,592 s each on 16 vCPUs (AMD EPYC, Intel Xeon).", "HSE06 search for a lower electronic state in our DFT code (144 atoms): 27 s on one H200.", "r²SCAN+rVV10 search for a lower electronic state in our DFT code, 3 runs (144 atoms): 120 to 323 s each on 16 vCPUs (AMD EPYC, Intel Xeon).", "screened hybrid single point in our DFT code (144 atoms): 35 s on one H200.", "screened hybrid single point with a search for a lower electronic state in our DFT code (144 atoms): 41 s on one H200.", "rev-vdW-DF2 single point in our DFT code (144 atoms): 20 s on 16 vCPUs (AMD EPYC).", "rev-vdW-DF2 relaxation with a search for a lower electronic state in our DFT code, 3 runs (144 atoms): 134 to 356 s each on 16 vCPUs (AMD EPYC, Intel Xeon).", "r²SCAN+rVV10 spin–orbit single point in our DFT code (144 atoms): 10 s on one H100.", "r²SCAN+rVV10 spin–orbit single point with a search for a lower electronic state in our DFT code, 2 runs (144 atoms): 14 to 21 s each on one H200.", "HSE06 search for a lower electronic state in our DFT code, 2 runs (144 atoms): 463 to 1,303 s each on 32 vCPUs (AMD EPYC, Intel Xeon).", "screened hybrid single point with a search for a lower electronic state in our DFT code, 2 runs (144 atoms): 978 to 2,013 s each on 32 vCPUs (Intel Xeon).", "r²SCAN+rVV10 spin–orbit single point with a search for a lower electronic state in our DFT code (144 atoms): 214 s on 32 vCPUs (Intel Xeon)."]}